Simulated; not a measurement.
{"formula": "C24H24N2O2", "space_group": "P-1", "property": "electric field gradients and quadrupole couplings", "method": {"name": "r²SCAN+rVV10", "program": "dft", "known_error": "In our tests on 74 crystals, 83 quadrupole couplings of various elements lay typically 10% from the measured ones, and within 25% four times in five, though small ones can be far off."}, "notes": ["The gradients are for atoms at rest. Vzz is the tensor's principal value of largest size. A coupling is the size of eQVzz/h, for the isotope's tabulated quadrupole moment Q (Stone, IAEA, INDC(NDS)-0833, 2021). A site's number counts its element's sites in the structure's order.", "Our tests had no ²H, and no ¹⁴N in a molecule. Where water or a CH₃, NH₃ or NH₄ group turns, a measured coupling is an average, and can be far smaller.", "The remaining notes are on the crystal's structure and ground state.", "In a crystal of molecules, the gap in r²SCAN+rVV10 was typically 35 to 45% narrower than by G₀W₀ in our tests."], "structure": {"cell": {"a": 5.167, "b": 9.64, "c": 9.692, "alpha": 98.15, "beta": 98.23, "gamma": 101.78}, "sites": [["C", "2i", 0.0312, 0.0777, 0.3901], ["C", "2i", 0.0783, 0.1575, 0.2715], ["C", "2i", 0.1192, 0.6495, 0.3571], ["C", "2i", 0.1225, 0.7217, 0.9087], ["C", "2i", 0.1411, 0.7324, 0.2513], ["C", "2i", 0.2176, 0.0105, 0.6067], ["C", "2i", 0.2481, 0.0876, 0.4976], ["C", "2i", 0.271, 0.5468, 0.3691], ["C", "2i", 0.3163, 0.7151, 0.1566], ["C", "2i", 0.3311, 0.8013, 0.0393], ["C", "2i", 0.4456, 0.5281, 0.2749], ["C", "2i", 0.4678, 0.6117, 0.1697], ["H", "2i", -0.0172, 0.6659, 0.4297], ["H", "2i", 0.0212, 0.8119, 0.2425], ["H", "2i", 0.0801, 0.2916, 0.0676], ["H", "2i", 0.155, 0.6137, 0.8774], ["H", "2i", 0.2545, 0.4818, 0.4513], ["H", "2i", 0.3096, 0.8166, 0.7542], ["H", "2i", 0.2917, 0.9074, 0.0724], ["H", "2i", 0.388, 0.0211, 0.6901], ["H", "2i", 0.4402, 0.1572, 0.4958], ["H", "2i", 0.3935, 0.4022, 0.9025], ["H", "2i", 0.4373, 0.5526, 0.7167], ["H", "2i", 0.4692, 0.182, 0.9897], ["O", "2i", 0.301, 0.1797, 0.2345], ["N", "2i", 0.1327, 0.7979, 0.7904]], "relaxed_in": "r²SCAN+rVV10", "starting_structure": "a measured one from the Crystallography Open Database"}, "values": {"sites": {"C1": {"Vzz_1e21_V_per_m2": 2.51, "asymmetry": 0.49}, "C2": {"Vzz_1e21_V_per_m2": 3.32, "asymmetry": 0.41}, "C3": {"Vzz_1e21_V_per_m2": 3.01, "asymmetry": 0.14}, "C4": {"Vzz_1e21_V_per_m2": 2.92, "asymmetry": 0.45}, "C5": {"Vzz_1e21_V_per_m2": 2.75, "asymmetry": 0.17}, "C6": {"Vzz_1e21_V_per_m2": 3.02, "asymmetry": 0.1}, "C7": {"Vzz_1e21_V_per_m2": 3.28, "asymmetry": 0.1}, "C8": {"Vzz_1e21_V_per_m2": 2.76, "asymmetry": 0.18}, "C9": {"Vzz_1e21_V_per_m2": 2.91, "asymmetry": 0.33}, "C10": {"Vzz_1e21_V_per_m2": -0.79, "asymmetry": 0.49}, "C11": {"Vzz_1e21_V_per_m2": 3.07, "asymmetry": 0.1}, "C12": {"Vzz_1e21_V_per_m2": 2.68, "asymmetry": 0.22}, "H1": {"Vzz_1e21_V_per_m2": 2.91, "asymmetry": 0.06, "isotope": "2H", "quadrupole_coupling_size_MHz": 0.201, "highest_NQR_line_MHz": 0.154}, "H2": {"Vzz_1e21_V_per_m2": 2.87, "asymmetry": 0.06, "isotope": "2H", "quadrupole_coupling_size_MHz": 0.199, "highest_NQR_line_MHz": 0.152}, "H3": {"Vzz_1e21_V_per_m2": 2.72, "asymmetry": 0.05, "isotope": "2H", "quadrupole_coupling_size_MHz": 0.188, "highest_NQR_line_MHz": 0.143}, "H4": {"Vzz_1e21_V_per_m2": 2.68, "asymmetry": 0.06, "isotope": "2H", "quadrupole_coupling_size_MHz": 0.185, "highest_NQR_line_MHz": 0.142}, "H5": {"Vzz_1e21_V_per_m2": 2.91, "asymmetry": 0.06, "isotope": "2H", "quadrupole_coupling_size_MHz": 0.201, "highest_NQR_line_MHz": 0.154}, "H6": {"Vzz_1e21_V_per_m2": 3.24, "asymmetry": 0.19, "isotope": "2H", "quadrupole_coupling_size_MHz": 0.224, "highest_NQR_line_MHz": 0.179}, "H7": {"Vzz_1e21_V_per_m2": 2.68, "asymmetry": 0.02, "isotope": "2H", "quadrupole_coupling_size_MHz": 0.185, "highest_NQR_line_MHz": 0.14}, "H8": {"Vzz_1e21_V_per_m2": 2.84, "asymmetry": 0.07, "isotope": "2H", "quadrupole_coupling_size_MHz": 0.196, "highest_NQR_line_MHz": 0.15}, "H9": {"Vzz_1e21_V_per_m2": 2.85, "asymmetry": 0.05, "isotope": "2H", "quadrupole_coupling_size_MHz": 0.197, "highest_NQR_line_MHz": 0.15}, "H10": {"Vzz_1e21_V_per_m2": 2.86, "asymmetry": 0.07, "isotope": "2H", "quadrupole_coupling_size_MHz": 0.198, "highest_NQR_line_MHz": 0.152}, "H11": {"Vzz_1e21_V_per_m2": 2.89, "asymmetry": 0.07, "isotope": "2H", "quadrupole_coupling_size_MHz": 0.2, "highest_NQR_line_MHz": 0.153}, "H12": {"Vzz_1e21_V_per_m2": 2.69, "asymmetry": 0.02, "isotope": "2H", "quadrupole_coupling_size_MHz": 0.186, "highest_NQR_line_MHz": 0.14}, "O": {"Vzz_1e21_V_per_m2": -14.3, "asymmetry": 0.41, "isotope": "17O", "quadrupole_coupling_size_MHz": 8.86, "highest_NQR_line_MHz": 2.58}, "N": {"Vzz_1e21_V_per_m2": -7.2, "asymmetry": 0.28, "Vzz_axis": "at 89° to the line to its nearest atom, an H", "isotope": "14N", "quadrupole_coupling_size_MHz": 3.56, "highest_NQR_line_MHz": 2.92}}}, "ground_state": {"method": "r²SCAN+rVV10", "program": "dft", "energy_above_hull_meV_per_atom": 139, "magnetic_order": "none"}, "notes_on_the_results": {"notes": ["By Löwdin's projections, N's p orbital along the axis of Vzz holds 1.60 electrons, and the two across it 1.24 each on average. These counts move charge from anions to cations, so they compare only between sites with like neighbours, and to about 0.03 electron. In our tests such counts followed large changes of a gradient, but not always those of about 10%.", "The remaining notes are on the crystal's structure and ground state.", "Its volume ends 5% smaller than in the measured structure from which it began. The calculation leaves out thermal and zero-point expansion."]}, "run_times": {"this_property": ["r²SCAN+rVV10 single point with electric field gradients (52 atoms, 84 k-points): 18 s on 16 vCPUs (AMD EPYC).", "r²SCAN+rVV10 single point (52 atoms, 84 k-points): 24 s on 16 vCPUs (AMD EPYC).", "Together these used 11 vCPU-minutes."]}}